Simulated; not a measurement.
{"formula": "La6InSi2", "space_group": "Immm", "property": "plasma frequency and Fermi velocity", "method": {"name": "r²SCAN", "program": "The DFT code and BoltzTraP2 26.3.1", "known_error": "In our tests on 28 metals, its plasma frequencies missed the measured ones by 13% in the median and were mostly too high, most of all in the magnets Fe and FeSn, at 1.7 and 2.6 times the measured."}, "notes": ["BoltzTraP2 interpolated the bands from 439 irreducible k-points. The sums over the Fermi surface are at 300 K, without spin–orbit coupling. The plasma frequency is Drude's, unscreened. All electrons are taken to have one mean free path λ, which isn't calculated. Correlations that make electrons heavier are left out.", "These are the figures of the magnetic order that is given, and can change much with that order."], "caution": "The crystal's structure or ground state is in some doubt; see the notes after the results.", "values": {"plasma_frequency_eV": 1.41, "rms_fermi_velocity_1e5_m_per_s": 1.81, "resistivity_times_mean_free_path_1e-16_ohm_m2": 48.2, "lowest_plasma_frequency_eV": 1.17, "highest_plasma_frequency_eV": 1.59, "resistivity_times_mean_free_path_along_best_axis_1e-16_ohm_m2": 39.7, "resistivity_times_mean_free_path_along_worst_axis_1e-16_ohm_m2": 65.5, "spin_polarisation_of_current_percent": -13}, "structure": {"cell": {"a": 10.066, "b": 10.463, "c": 10.767}, "sites": [["La", "8l", 0, 0.2056, 0.241], ["La", "8m", 0.2931, 0, 0.32], ["La", "8n", 0.2752, 0.1825, 0], ["In", "2a", 0, 0, 0], ["In", "2c", 0.5, 0.5, 0], ["Si", "4g", 0, 0.3784, 0], ["Si", "4j", 0.5, 0, 0.1105]], "relaxed_in": "r²SCAN", "starting_structure": "a calculated one from the Alexandria database"}, "ground_state": {"method": "r²SCAN", "program": "dft", "energy_above_hull_meV_per_atom": 11, "magnetic_order": "ferromagnetic", "kind_of_order_is_decided_in_this_method": false}, "notes_on_the_results": {"notes": ["The plasma frequency is 1.59 eV along b, 1.45 along c and 1.17 along a, with a root mean square of 1.41.", "The resistivity times λ is 39.7 × 10⁻¹⁶ Ω m² along b, 46.0 along c and 65.5 along a, with a harmonic mean of 48.2.", "The mean plasma frequency is 0.93 eV for the majority spin and 1.06 eV for the minority spin, which add in squares. In these sums the two spins have 0.37 and 0.36 states per eV and atom, with root-mean-square velocities of 1.67 and 1.94 × 10⁵ m/s. With one relaxation time, the current's spin polarisation is 13%, in favour of the minority spin.", "The remaining notes are on the crystal's structure and ground state.", "The magnetic order is undecided, since the lowest states are too close to rank with confidence. DFT often gives a metal weak moments that the real one lacks, so this one's may not be real."]}, "run_times": {"this_property": ["r²SCAN single point with band energies, 7 runs (18 atoms, 192 k-points, spin-polarised): from 1.9 min (bands at 74 k-points) to 4.3 min (bands at 320 k-points) on 16 vCPUs, summing to 23 min.", "BoltzTraP2, band interpolation and Boltzmann transport, 4 runs (18 atoms): from 3 s (25 bands, 27 irreducible k-points) to 6 s (24 bands, 439 irreducible k-points) on 4 vCPUs (AMD EPYC), summing to 17 s.", "Together these used 6.2 vCPU-hours."]}}